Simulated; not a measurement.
{"formula": "CoSiC4O4F3", "space_group": "Cmce", "property": "Bader charges", "method": {"name": "r²SCAN+U+rVV10 (U = 2.3 eV on Co), with Bader's analysis of the density", "program": "our DFT code", "known_error": "In our tests on over 100 crystals, our DFT code's and VASP's mean charges of an element differed by 0.01 e in the median, and by about 0.3 e at most, in perchlorates, where our DFT code's match a calculation with all the electrons."}, "notes": ["Sites are numbered by element in the order of the structure's list, and are given only where an element's atoms differ by 0.05 e or more.", "A Bader charge is not an oxidation state: in a salt it's usually smaller, and in an alloy it also counts how the atoms share the space.", "Our own script averages the atoms' charges, and gives any maximum of the density on a bond between two like atoms of a non-metal or metalloid to those atoms.", "The remaining notes are on the crystal's structure and ground state.", "In a compound of low-spin Fe, Co or Ni without moments, the gap in r²SCAN+U+rVV10 can be too wide as well as too narrow."], "values": {"mean_charges_e": {"Co": 0.36, "Si": 2.7, "C": 1.05, "O": -1.17, "F": -0.87}, "charges_of_unlike_sites_e": {"C1": 1.01, "C2": 1.12, "C3": 1.04}, "mean_basin_volumes_Å3": {"Co": 12.0, "Si": 5.5, "C": 10.6, "O": 19.6, "F": 17.6}}, "structure": {"cell": {"a": 7.898, "b": 10.98, "c": 17.784}, "sites": [["Co", "8f", 0, 0.1674, 0.1318], ["Si", "8f", 0, 0.0344, 0.859], ["C", "8f", 0, 0.1629, 0.2314], ["C", "8f", 0, 0.1699, 0.6242], ["C", "16g", 0.1893, 0.1458, 0.0795], ["O", "8f", 0, 0.0672, 0.6183], ["O", "8f", 0, 0.1613, 0.2956], ["O", "16g", 0.1924, 0.134, 0.4565], ["F", "8f", 0, 0.1028, 0.9378], ["F", "16g", 0.159, 0.0886, 0.8159]], "relaxed_in": "r²SCAN+U+rVV10 (U = 2.3 eV on Co)", "starting_structure": "a measured one from the Crystallography Open Database"}, "ground_state": {"method": "r²SCAN+U+rVV10", "program": "our DFT code", "energy_above_hull_meV_per_atom": 457, "magnetic_order": "none"}, "notes_on_the_results": {"notes": ["The remaining notes are on the crystal's structure and ground state.", "Its volume ends 12% smaller than in the measured structure from which it began. The calculation leaves out thermal and zero-point expansion."]}, "run_times": {"this_property": ["Our DFT code, r²SCAN+U+rVV10 single point with Bader charges (52 atoms, 64 k-points): 1.7 min on 16 vCPUs (Intel Xeon)."]}}